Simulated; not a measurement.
{"formula": "Hg(ClO3)(OH)", "space_group": "Pbcm", "property": "electric field gradients and quadrupole couplings", "method": {"name": "r²SCAN+rVV10", "program": "dft", "known_error": "These runs use's own PAW data, which differ from the ground state's."}, "notes": ["The gradients are for atoms at rest. Vzz is the tensor's principal value of largest size. A coupling is the size of eQVzz/h, for the isotope's tabulated quadrupole moment Q (Stone, IAEA, INDC(NDS)-0833, 2021). A site's number counts its element's sites in the structure's order.", "Spin–orbit coupling is left out, which can move the gradients at and beside Hg. In our tests it moved some heavy elements' by next to nothing, and Bi's in Bi₂Se₃ by over half.", "We haven't compared a gradient at Hg with measurement, so the known error doesn't cover it.", "Our tests had no ²H. Where water or a CH₃, NH₃ or NH₄ group turns, a measured coupling is an average, and can be far smaller.", "The remaining notes are on the crystal's structure and ground state.", "The gap in r²SCAN+rVV10 is typically 20 to 30% too narrow, by our tests."], "structure": {"cell": {"a": 4.641, "b": 11.287, "c": 7.166}, "sites": [["Hg", "4c", 0.0648, 0.25, 0], ["H", "4d", 0.0403, 0.5884, 0.25], ["Cl", "4d", 0.4965, 0.4412, 0.25], ["O", "4d", 0.0801, 0.1605, 0.25], ["O", "4d", 0.1701, 0.4468, 0.25], ["O", "8e", 0.4278, 0.6299, 0.5817]], "relaxed_in": "r²SCAN+rVV10", "starting_structure": "a measured one from the Crystallography Open Database"}, "values": {"sites": {"Hg": {"Vzz_1e21_V_per_m2": -51.3, "asymmetry": 0.21, "Vzz_axis": "towards a neighbouring O", "isotope": "201Hg", "quadrupole_coupling_size_MHz": 480, "highest_NQR_line_MHz": 242}, "H": {"Vzz_1e21_V_per_m2": 3.07, "asymmetry": 0.11, "isotope": "2H", "quadrupole_coupling_size_MHz": 0.212, "highest_NQR_line_MHz": 0.165}, "Cl": {"Vzz_1e21_V_per_m2": -29.0, "asymmetry": 0.02, "isotope": "35Cl", "quadrupole_coupling_size_MHz": 57.4, "highest_NQR_line_MHz": 28.7}, "O1": {"Vzz_1e21_V_per_m2": -13.6, "asymmetry": 0.02, "isotope": "17O", "quadrupole_coupling_size_MHz": 8.41, "highest_NQR_line_MHz": 2.52}, "O2": {"Vzz_1e21_V_per_m2": 18.5, "asymmetry": 0.13, "isotope": "17O", "quadrupole_coupling_size_MHz": 11.4, "highest_NQR_line_MHz": 3.42}, "O3": {"Vzz_1e21_V_per_m2": 18.4, "asymmetry": 0.13, "isotope": "17O", "quadrupole_coupling_size_MHz": 11.4, "highest_NQR_line_MHz": 3.4}}}, "ground_state": {"method": "r²SCAN+rVV10", "program": "dft", "energy_above_hull_meV_per_atom": 131, "magnetic_order": "none"}, "run_times": {"this_property": ["r²SCAN+rVV10 single point with electric field gradients (28 atoms, 96 k-points): 52 s on 4 vCPUs (Intel Xeon)."]}}